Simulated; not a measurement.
{"material": "amorphous Si₈₈P₇Al₅ oxide", "family": "silicate glasses and oxynitrides", "design": {"base": "Si", "second": "Al", "second_percent": 5, "third": "P", "third_percent": 7, "fourth": null, "fourth_percent": 0, "nitrogen": 0}, "nominal_atomic_percent": {"Al": 1.66, "O": 66.78, "P": 2.33, "Si": 29.24}, "method": "One cell of this glass, which learned potentials quenched from the melt and DFT then relaxed. One cell's values scatter about the glass's. Springs kept the hot anions from pairing. So fast a quench leaves more disorder than a real glass has, and the composition may really crystallise or unmix. VASP then calculated the cells in r²SCAN+rVV10 at one k-point, without spin. A cell counts as relaxed if no force is over 0.15 eV/Å. A learned potential proposes how the ions follow a strain or a field, and directions in which it slides are pinned. That can leave one cell's modulus a fifth too high. The moduli are Voigt's averages, an upper bound. Neighbours are counted within 1.32 times the cation's usual distance to its three nearest anions, and their means are over the cations. The mean bond length averages each kind of bond's median. The formation energy is from the elements' crystals and molecules, whose runs had their own cutoff and k-meshes, with no correction. The electrons' responses are plain r²SCAN's. The spectrum is of independent electrons on a finer mesh, with the empty bands raised by HSE06's shift. Tauc's line is fitted where α is 30,000 to 200,000 per cm, and no gap is given where it ends well below the cells' lowest transitions. The index is at 633 nm, from ε∞ in a finite field, with that spectrum's dispersion.", "check_against_measurements": {"summary": "Against measurements on dense films and bulk glasses of oxides and oxynitrides, this method's mean error, and its root-mean-square error in a change, were: density 1% low and 5% (45 cases); Young's modulus 18% low and 21% (29 cases); index 1% high and 3% (34 cases); dielectric constant κ 3% low and 37% (76 cases); Tauc gap 13% low and 23% (31 cases, and 1 with no value). Over amorphous materials of all sorts, they were 1% high and 2% for 50 bond lengths, and 1% high and 13% for 53 coordination numbers. No formation energy or thermal conductivity was compared.", "properties": {"density": {"bar": "met", "least_change_taken_as_resolved": "12%"}, "Young's modulus": {"bar": "missed, with an error in a change of 21% (23% among films), against a bar of 11% and 64% for predicting no change", "least_change_taken_as_resolved": "26%"}, "refractive index": {"bar": "missed, with an error in a change of 4.1% among films, against a bar of 3.5% and 19% for predicting no change", "least_change_taken_as_resolved": "7%"}, "dielectric constant κ": {"bar": "missed, with an error in a change of 37% (45% among films), against a bar of 15% and 90% for predicting no change", "least_change_taken_as_resolved": "57%"}, "Tauc gap": {"bar": "missed, with an error in a change of 23%, against a bar of 9% and 39% for predicting no change", "least_change_taken_as_resolved": "26%"}, "mean bond length": {"bar": "missed, with an error in a change of 2.7% among films, against a bar of 2% and 22% for predicting no change", "least_change_taken_as_resolved": "4%"}, "mean coordination number": {"bar": "missed, with an error in a change of 13% (15% among films), against a bar of 10% and 69% for predicting no change", "least_change_taken_as_resolved": "17%"}}}, "atoms_in_the_cell": {"Al": 2, "O": 66, "P": 2, "Si": 29}, "density_g_per_cm3": 2.205, "youngs_modulus_gpa": 60.225, "mean_coordination": 4.0, "mean_bond_length_angstrom": 1.625, "formation_energy_ev_per_atom": -2.883, "static_dielectric_constant": 3.907, "refractive_index": 1.464, "tauc_gap_ev": 7.349, "bulk_modulus_gpa": 32.876, "shear_modulus_gpa": 25.205, "electronic_dielectric_constant": 2.119, "hse06_gap_between_levels_at_gamma_ev": 5.289, "failures": [], "structure_from_the_learned_potential": {"cubic_cell_side_angstrom": 11.46, "positions_angstrom": {"Al": [[2.602, 8.963, 11.246], [9.382, 6.825, 1.588]], "O": [[3.696, 5.613, 2.781], [10.128, 3.389, 1.574], [9.85, 3.095, 6.226], [0.801, 2.89, 4.918], [0.442, 9.468, 3.445], [10.471, 9.303, 7.513], [8.082, 8.89, 6.622], [5.58, 3.336, 10.307], [7.584, 3.619, 0.568], [5.56, 6.049, 0.425], [6.478, 1.505, 3.254], [6.184, 8.344, 11.009], [1.623, 8.683, 1.191], [8.396, 4.61, 7.729], [3.368, 10.497, 0.211], [9.545, 6.796, 7.138], [8.548, 7.104, 0.108], [10.386, 0.203, 6.407], [9.955, 2.714, 8.701], [9.672, 8.781, 2.271], [1.629, 7.158, 3.337], [7.956, 0.567, 5.462], [2.982, 9.407, 3.497], [5.289, 4.723, 6.572], [2.886, 3.186, 3.221], [5.901, 11.449, 7.071], [4.52, 2.52, 8.039], [1.115, 10.735, 7.603], [10.248, 4.435, 4.143], [10.905, 6.035, 1.367], [8.475, 9.65, 11.446], [9.592, 10.566, 4.12], [3.687, 10.568, 8.309], [5.499, 8.99, 4.024], [5.948, 2.246, 5.681], [1.083, 4.083, 0.452], [5.306, 3.886, 3.801], [4.801, 8.206, 1.615], [1.865, 9.123, 9.66], [2.837, 3.293, 10.009], [10.485, 0.164, 9.047], [8.124, 11.308, 1.954], [1.965, 0.259, 9.819], [7.973, 8.382, 9.199], [7.833, 3.576, 4.072], [10.123, 8.219, 5.003], [8.178, 5.681, 5.426], [5.711, 8.966, 7.817], [4.043, 9.801, 5.931], [7.702, 2.037, 7.571], [6.322, 1.447, 0.671], [7.255, 8.818, 2.181], [3.678, 7.304, 4.926], [9.961, 4.393, 10.917], [9.315, 1.757, 10.985], [2.327, 1.627, 0.494], [4.321, 1.132, 10.308], [10.092, 1.642, 4.194], [3.28, 2.897, 5.834], [7.069, 6.678, 7.459], [5.569, 10.79, 2.075], [2.186, 5.109, 4.895], [8.538, 6.019, 2.877], [0.363, 2.201, 10.31], [3.786, 7.676, 10.943], [4.847, 3.521, 1.326]], "P": [[5.077, 7.414, 0.242], [8.273, 5.901, 6.926]], "Si": [[4.005, 8.861, 4.631], [2.147, 10.456, 8.836], [3.036, 0.445, 11.042], [10.434, 1.627, 9.79], [11.015, 4.569, 0.748], [4.611, 3.359, 6.654], [10.978, 10.852, 7.686], [8.712, 4.941, 4.011], [8.963, 3.057, 7.543], [8.415, 9.758, 1.588], [6.62, 0.548, 1.957], [10.377, 9.226, 3.746], [1.662, 2.816, 11.053], [2.285, 3.502, 4.712], [6.419, 2.825, 4.149], [1.707, 8.68, 2.762], [4.286, 2.601, 9.64], [7.804, 8.285, 10.809], [9.519, 0.406, 5.056], [6.07, 3.04, 0.355], [2.816, 6.287, 3.988], [9.123, 3.215, 0.267], [4.826, 10.219, 7.271], [5.72, 9.226, 2.456], [7.146, 8.304, 7.825], [4.159, 4.067, 2.669], [6.874, 1.123, 6.515], [9.619, 8.365, 6.54], [10.668, 3.025, 4.824]]}}, "structure_relaxed_by_dft": {"cubic_cell_side_angstrom": 11.437, "positions_angstrom": {"Al": [[2.603, 8.938, 11.216], [9.359, 6.817, 1.582]], "O": [[3.677, 5.615, 2.777], [10.13, 3.384, 1.591], [9.817, 3.067, 6.211], [0.797, 2.875, 4.932], [0.438, 9.471, 3.433], [10.45, 9.277, 7.497], [8.066, 8.865, 6.584], [5.594, 3.333, 10.283], [7.578, 3.607, 0.607], [5.54, 6.016, 0.432], [6.455, 1.494, 3.251], [6.167, 8.305, 10.987], [1.618, 8.678, 1.181], [8.373, 4.598, 7.708], [3.382, 10.469, 0.194], [9.52, 6.769, 7.126], [8.541, 7.092, 0.095], [10.351, 0.202, 6.393], [9.933, 2.716, 8.701], [9.657, 8.752, 2.257], [1.609, 7.157, 3.334], [7.926, 0.575, 5.44], [2.982, 9.394, 3.479], [5.319, 4.723, 6.54], [2.863, 3.188, 3.207], [5.881, 11.428, 7.067], [4.537, 2.526, 8.014], [1.112, 10.725, 7.581], [10.227, 4.434, 4.147], [10.89, 6.038, 1.38], [8.448, 9.64, 11.411], [9.549, 10.521, 4.121], [3.675, 10.542, 8.308], [5.495, 8.96, 4.028], [5.93, 2.249, 5.671], [1.096, 4.086, 0.459], [5.287, 3.881, 3.788], [4.799, 8.168, 1.619], [1.841, 9.105, 9.644], [2.849, 3.298, 9.987], [10.461, 0.162, 9.035], [8.115, 11.288, 1.955], [1.958, 0.261, 9.807], [7.948, 8.383, 9.164], [7.821, 3.56, 4.054], [10.123, 8.177, 4.986], [8.15, 5.666, 5.413], [5.683, 8.935, 7.772], [4.016, 9.813, 5.91], [7.68, 2.024, 7.571], [6.308, 1.44, 0.667], [7.25, 8.793, 2.175], [3.652, 7.3, 4.928], [9.944, 4.394, 10.91], [9.303, 1.754, 10.984], [2.347, 1.632, 0.494], [4.324, 1.135, 10.272], [10.072, 1.63, 4.168], [3.293, 2.898, 5.815], [7.046, 6.659, 7.442], [5.56, 10.756, 2.07], [2.167, 5.101, 4.889], [8.508, 6.01, 2.861], [0.376, 2.2, 10.294], [3.776, 7.641, 10.93], [4.825, 3.506, 1.317]], "P": [[5.066, 7.382, 0.248], [8.246, 5.882, 6.908]], "Si": [[3.994, 8.852, 4.626], [2.134, 10.435, 8.818], [3.045, 0.448, 11.015], [10.418, 1.626, 9.782], [11.005, 4.574, 0.759], [4.632, 3.361, 6.624], [10.948, 10.831, 7.669], [8.688, 4.935, 3.999], [8.943, 3.047, 7.536], [8.407, 9.739, 1.58], [6.608, 0.543, 1.954], [10.354, 9.198, 3.736], [1.672, 2.823, 11.033], [2.275, 3.491, 4.708], [6.402, 2.822, 4.136], [1.698, 8.676, 2.752], [4.297, 2.61, 9.61], [7.789, 8.268, 10.774], [9.49, 0.402, 5.037], [6.063, 3.039, 0.361], [2.795, 6.282, 3.987], [9.116, 3.21, 0.289], [4.804, 10.202, 7.256], [5.715, 9.194, 2.46], [7.124, 8.286, 7.788], [4.14, 4.067, 2.657], [6.854, 1.122, 6.508], [9.607, 8.333, 6.521], [10.64, 3.013, 4.812]]}}, "run_times": ["melt and quench on the learned potential PET-MAD-S 1.6 (with VASP's single points, to correct its pressure), 6 runs (99 to 100 atoms): 2,520 to 10,606 s each on 4 vCPUs (AMD EPYC, Intel Xeon).", "r²SCAN+rVV10 relaxation in VASP, 6 runs (99 to 100 atoms): 220 to 694 s each on 16 vCPUs (AMD EPYC, Intel Xeon).", "r²SCAN response to a field in VASP, 4 runs (99 to 100 atoms): 697 to 1,661 s each on 16 vCPUs (AMD EPYC, Intel Xeon).", "r²SCAN response to a field in VASP (again, by damped steps, as the Born charges had missed their sum rule), 4 runs (99 to 100 atoms): 1,092 to 3,605 s each on 16 vCPUs (AMD EPYC, Intel Xeon).", "r²SCAN+rVV10 force constants in VASP, 4 runs (99 to 100 atoms): 594 to 1,186 s each on 16 vCPUs (AMD EPYC).", "r²SCAN+rVV10 elastic constants in VASP, 6 runs (99 to 100 atoms): 789 to 1,532 s each on 16 vCPUs (AMD EPYC).", "HSE06 levels in VASP, 4 runs (99 to 100 atoms): 146 to 170 s each on 16 vCPUs (AMD EPYC).", "r²SCAN optical spectrum in VASP, 4 runs (99 to 100 atoms): 535 to 768 s each on 16 vCPUs (AMD EPYC, Intel Xeon)."]}